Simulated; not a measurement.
{"formula": "GaRhF6", "space_group": "R-3", "property": "Seebeck coefficient against doping and temperature", "of": {"carriers": "holes"}, "method": {"name": "Boltzmann equation at a constant relaxation time, on HSE06's bands with spin–orbit coupling, as our own script fitted them to its levels and r²SCAN's", "program": "The DFT code and BoltzTraP2 26.3.1", "known_error": "In our only tests with gaps over 1 eV in r²SCAN, on three oxides and TiCoSb, whose gaps reach 2.2 eV, it fell short of all 14 measured coefficients, typically by a third."}, "notes": ["BoltzTraP2 interpolated the bands from 170 k-points that symmetry leaves distinct, and misses further points near the edges by about 1 meV.", "Each mass is that of one parabolic band with as many holes and the same conductivity or Seebeck coefficient.", "The values without an axis are for grains of all orientations side by side.", "While one sign of carrier conducts, the coefficient depends on how the relaxation time changes with energy, and not on its length. The second set of values has scattering in proportion to the density of states, which in doped crystals missed measurements by more, nearly always falling short, and sometimes had the wrong sign.", "Doping only moves the Fermi level in the static crystal's bands, which is crude at 10²¹ per cm³. Phonon drag and polarons are left out, and whether the crystal can be so doped or so heated isn't calculated.", "The remaining notes are on the crystal's structure and ground state.", "In our tests on compounds of Rh, Ir, Pd, Pt or Au with oxygen or a halogen, the gap in r²SCAN was typically 30 to 50% narrower than HSE06's, which may itself be too wide."], "caution": "Some of these results are doubtful; see the notes after them.", "values": {"net_doping_per_cm3": [1e+18, 1e+19, 1e+20, 1e+21], "seebeck_coefficient_microvolt_per_K": {"300 K": [837, 639, 440, 240], "600 K": [859, 660, 462, 260], "900 K": [882, 684, 485, 285]}, "seebeck_coefficient_with_scattering_by_density_of_states_microvolt_per_K": {"300 K": [808, 610, 411, 215], "600 K": [849, 650, 452, 252], "900 K": [883, 685, 486, 288]}, "seebeck_coefficient_by_axis_microvolt_per_K": {"a": {"300 K": [836, 637, 439, 239], "600 K": [860, 662, 463, 262], "900 K": [891, 692, 494, 295]}, "c": {"300 K": [839, 641, 442, 242], "600 K": [857, 658, 460, 258], "900 K": [873, 674, 476, 275]}}, "conductivity_over_relaxation_time_1e18_per_ohm_m_s": {"300 K": [0.0013, 0.013, 0.13, 1.2], "600 K": [0.00069, 0.0069, 0.068, 0.65], "900 K": [0.00047, 0.0047, 0.047, 0.45]}, "conductivity_over_relaxation_time_by_axis_1e18_per_ohm_m_s": {"a": {"300 K": [0.00097, 0.0097, 0.096, 0.91], "600 K": [0.00052, 0.0052, 0.052, 0.5], "900 K": [0.00037, 0.0037, 0.036, 0.35]}, "c": {"300 K": [0.0019, 0.019, 0.19, 1.8], "600 K": [0.001, 0.01, 0.1, 0.97], "900 K": [0.00068, 0.0068, 0.068, 0.65]}}, "fermi_level_below_the_valence_band_top_eV": {"300 K": [-0.21, -0.15, -0.09, -0.03], "600 K": [-0.46, -0.34, -0.23, -0.1], "900 K": [-0.72, -0.54, -0.37, -0.18]}, "conductivity_mass_in_electron_masses": {"300 K": [22, 22, 22, 23], "600 K": [41, 41, 41, 43], "900 K": [60, 60, 60, 62]}, "seebeck_mass_in_electron_masses": {"300 K": [14, 14, 14, 14], "600 K": [8.4, 8.4, 8.4, 8.0], "900 K": [6.8, 6.8, 6.7, 6.5]}, "highest_power_factor_over_relaxation_time_1e10_W_per_m_K2_s": {"300 K": 6.9, "600 K": 4.4, "900 K": 3.7}, "doping_at_that_power_factor_per_cm3": {"300 K": 1e+21, "600 K": 1e+21, "900 K": 1e+21}, "seebeck_coefficient_at_that_power_factor_microvolt_per_K": {"300 K": 240, "600 K": 260, "900 K": 285}, "gap_of_these_bands_eV": 4.06}, "structure": {"cell": {"a": 4.899, "c": 13.388}, "sites": [["Ga", "3a", 0, 0, 0], ["Rh", "3b", 0, 0, 0.5], ["F", "18f", 0.009, 0.3591, 0.7478]], "relaxed_in": "r²SCAN", "starting_structure": "a calculated one, made by putting other elements into a structure from the Materials Project or the Crystallography Open Database and relaxing it with the learned potential PET-OMat"}, "ground_state": {"method": "r²SCAN", "program": "dft", "energy_above_hull_meV_per_atom": 25, "magnetic_order": "none"}, "notes_on_the_results": {"notes": ["The holes are so heavy that they may hop rather than move in bands, which the calculation assumes.", "The bands are r²SCAN's, corrected by a fit to HSE06's own levels at 54 k-points. Near the edges the fit misses a point that is left out of it by about 1 meV, on average.", "The bands have a gap of 4.06 eV, against a gap of 2.22 eV in r²SCAN with spin–orbit coupling.", "Within 0.3 eV of their top, the valence bands have maxima at the zone-boundary point k = (0, 0.5, 1) (3 valleys) and at a point near k = (0.26, 0.09, 1.35) (one valley, 0.25 eV lower). Here k is in the reciprocal axes of the conventional cell. Valleys with a barrier of under 15 meV between them count as one.", "The highest power factor is sought among the dopings of 10¹⁷ to 10²¹ per cm³ that give the coefficient the carriers' own sign, and leave the Fermi level within 0.5 eV of the gap. At 300, 600 and 900 K it is still rising at one of those limits."]}, "run_times": {"this_property": ["r²SCAN+SOC single point with band energies, 3 runs (8 atoms, 100 k-points): from 8 s (bands at 26 k-points) to 9 s (bands at 94 k-points) on 16 vCPUs (Intel Xeon), summing to 26 s.", "r²SCAN+SOC single point with band energies (8 atoms, 100 k-points, bands at 14 k-points): 11 s on 4 vCPUs (Intel Xeon).", "Gaussian-process model of a hybrid's correction to the bands, 3 runs: 1 to 2 s each on 4 vCPUs (Intel Xeon), summing to 5 s.", "HSE06+SOC single point with band energies, 2 runs (8 atoms, 4×4×4 k-mesh, light settings): 61 s (bands at 22 k-points) and 78 s (bands at 18 k-points) on 16 vCPUs (Intel Xeon).", "BoltzTraP2, band interpolation and Boltzmann transport (8 atoms, 5 bands, 170 irreducible k-points): 6 s on 4 vCPUs (Intel Xeon).", "BoltzTraP2, band interpolation and search for valleys (8 atoms, 5 bands, 170 irreducible k-points): 3 s on 4 vCPUs (Intel Xeon).", "Together these used 46 vCPU-minutes."]}}